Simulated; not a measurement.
{"formula": "HgAsP", "space_group": "R3m", "property": "electronic permittivity and Born charges", "method": {"name": "HSE06 perturbation theory, with the ions held, on the structure from r²SCAN+rVV10", "program": "dft", "known_error": "In our tests of HSE06 on 19 crystals without moments, the electronic permittivity was typically 2% from the measured one, and at worst 35% too low."}, "notes": ["Those differ slightly, which adds to the error of any difference between the runs, and can by itself fail a check.", "The indices and the reflectance, at normal incidence, hold well below the gap and above the vibrations, and the polarisability is by Clausius and Mossotti's relation. A single permittivity is a mean over directions, and the single index and the reflectance follow from the mean electronic permittivity. The principal indices are listed lowest first, and the birefringence is their spread.", "Tensors have x along a and y in the plane of a and b, and a Born tensor is that of the atom at its site's listed position, with a row for each direction of the field.", "The structure's stability wasn't tested in HSE06.", "The values leave out spin–orbit coupling.", "The remaining notes are on the crystal's structure and ground state.", "Without spin–orbit coupling, a narrow gap in r²SCAN+rVV10 of a compound of Sb, Te, Hg or Tl can be too wide as well as too narrow."], "caution": "Some of these results are doubtful; see the notes after them.", "values": {"electronic_permittivity": 13.4, "refractive_index": 3.66, "principal_refractive_indices": [3.226, 3.859, 3.859], "birefringence": 0.633, "reflectance_below_the_gap": 0.326, "electronic_polarisability_Å3_per_formula_unit": 14.2, "electronic_permittivity_tensor": [[14.9, 0, 0], [0, 14.9, 0], [0, 0, 10.4]], "born_charges_e": [{"site": "Hg", "mean": 0.1, "tensor": [[0.2, 0, 0], [0, 0.2, 0], [0, 0, -0.11]]}, {"site": "As", "mean": 0.29, "tensor": [[0.27, 0, 0], [0, 0.27, 0], [0, 0, 0.32]]}, {"site": "P", "mean": -0.39, "tensor": [[-0.47, 0, 0], [0, -0.47, 0], [0, 0, -0.21]]}]}, "structure": {"cell": {"a": 3.414, "c": 22.035}, "sites": [["Hg", "3a", 0, 0, 0], ["As", "3a", 0, 0, 0.4755], ["P", "3a", 0, 0, 0.2016]], "relaxed_in": "r²SCAN+rVV10", "starting_structure": "a calculated one from the Alexandria database"}, "ground_state": {"method": "r²SCAN+rVV10", "program": "dft", "energy_above_hull_meV_per_atom": 62, "magnetic_order": "none"}, "notes_on_the_results": {"notes": ["The field's k-mesh was a little too coarse. So HSE06's response is corrected by two thirds of the change that r²SCAN shows from that mesh to a converged one, since HSE06's electronic permittivity changed by about that share in our tests. Uncorrected, the mean electronic permittivity is 13.04.", "Where the gap without exact exchange is narrow or closed, as it is here, HSE06's electronic permittivity can be far off."]}, "run_times": {"this_property": ["HSE06 single point (3 atoms, 100 k-points): 8 s on 16 vCPUs (AMD EPYC).", "HSE06 DFPT permittivity and Born charges with their ground state (3 atoms, 100 k-points): 3.3 min on 16 vCPUs (AMD EPYC).", "HSE06 DFPT permittivity and Born charges with their ground state (3 atoms, 400 k-points): 53 min on 32 vCPUs (AMD EPYC).", "r²SCAN DFPT permittivity and Born charges with their ground state, 2 runs (3 atoms): 42 s (100 k-points) and 2.1 min (400 k-points) on 4 vCPUs (AMD EPYC).", "r²SCAN DFPT permittivity and Born charges with their ground state (3 atoms, 432 k-points, 2,048-point k-mesh for the density and further k-points of its own for the field's response): 1.9 min on 4 vCPUs (AMD EPYC).", "Together these used 29 vCPU-hours."]}}